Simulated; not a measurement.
{"formula": "Zr4FeGa", "space_group": "P4/mcc", "property": "magnetic ground state among collinear orders", "method": {"name": "r²SCAN", "program": "dft", "known_error": "On metals of V to Ni other than oxides and halides in our tests, it told rightly whether a magnet has a net moment or is an antiferromagnet in 82 of 96, made strong magnets' net moments 14% too large on average, and gave moments to 13 of 22 that have no magnetic order. Its competing phases and elements may have used any of our builds. Put on one zero, their energies agreed within 0.13 meV per atom in nine of ten, but about one magnetic run in fifty ended in another state."}, "notes": ["The moments are spins alone, and a site's is that within a sphere whose radius is about 0.4 of its atom's shortest bond.", "Moments that are too large can reverse the polarisation's sign, as they do in iron.", "r²SCAN puts the magnetic metals Cr, Fe and Co too low in energy beside many of their compounds, so one that has been made can seem unstable, most of all where that element is among its competing phases.", "In our tests r²SCAN made most magnetic metals' net moments too large, a few by over half. A weak moment can be several times too large, and even a large one may not be real."], "caution": "Some of these results are doubtful; see the notes after them.", "values": {"magnetic_order": "ferromagnetic", "kind_of_order_is_decided_in_this_method": true, "net_moment_μB_per_formula_unit": 1.06, "magnetisation_T": 0.1, "site_moments_μB": {"Zr": -0.15, "Fe": 2.29}, "spin_polarisation_at_fermi_level_percent": -13, "list_of_orders": [{"order": "parallel spins", "energy_meV_per_magnetic_atom": 0}, {"order": "spins opposed in none of the Fe–Fe pairs at 2.67 Å and all at 6.67 Å", "energy_meV_per_magnetic_atom": 11.9}, {"order": "spins opposed in none of the Fe–Fe pairs at 2.67 Å and 1/4 at 6.67 Å", "energy_meV_per_magnetic_atom": 12.8}, {"order": "spins opposed in none of the Fe–Fe pairs at 2.67 Å and half at 6.67 Å", "energy_meV_per_magnetic_atom": 22}, {"order": "spins opposed in all of the Fe–Fe pairs at 2.67 Å and all at 6.67 Å", "energy_meV_per_magnetic_atom": 221}]}, "structure": {"cell": {"a": 6.668, "c": 5.336}, "sites": [["Zr", "8m", 0.1532, 0.3335, 0], ["Fe", "2a", 0, 0, 0.25], ["Ga", "2c", 0.5, 0.5, 0.25]], "relaxed_in": "r²SCAN", "starting_structure": "a calculated one from the Alexandria database"}, "ground_state": {"method": "r²SCAN", "program": "dft", "energy_above_hull_meV_per_atom": 58}, "notes_on_the_results": {"notes": ["By their coarse meshes of k-points, the list's energies can be several meV off.", "The polarisation is averaged over about 0.1 eV, and is negative since it favours the minority spin.", "This is the lowest state found from 16 collinear starts. The list's distances and energies, per Fe, are from rougher runs with fewer k-points, on the structure relaxed from parallel spins. With the two compared states relaxed and with the full k-points, the best other state lies 8.1 meV per Fe higher. The list leaves out further states, from +150 up."]}}